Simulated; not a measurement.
{"formula": "LaInO3", "space_group": "Pnma", "property": "point defect", "of": {"defect": "interstitial In"}, "method": {"name": "r²SCAN supercell at one k-point, searched from several starting structures in PBEsol, relaxed in VASP, given its energies by single points in our DFT code, corrected for its size, and set against HSE06's band edges", "program": "VASP 6.6.1 for the supercells' structures, with our DFT code for their energies, our DFT code for the band edges and the permittivity, and pydefect 0.10.1 for the correction", "known_error": "This sort of defect wasn't checked systematically, but donors' levels deeper than 0.1 eV were 0.4 eV from measured ones on average, and anion vacancies' 0.6 eV; formation energies were 0.5 eV off for Schottky and Frenkel pairs, nearly all in halides, and a like calculation of neutral oxygen vacancies was 0.8 eV off. All those tests but the oxygen vacancies' had VASP's energies for the supercells, and not our DFT code's. The cells weren't relaxed again in our DFT code, which would usually change the energies only slightly. A capture's relaxation and emission peak are more sensitive to that."}, "notes": ["Charges from +3 to +1 were calculated, in a supercell of 80 atoms whose images lie 11.5 Å apart. There, at one mean-value k-point, away from Γ, VASP relaxed eight defect structures with PBEsol, and then, with r²SCAN, the best at each charge that the defect held. A relaxation stops, often at its first step in the second functional, once it is predicted to gain under 4 meV more in the first or 8 meV in the second, and that gain is counted. One that runs out of steps may have up to 50 meV left. The size correction (after Kumagai and Oba) uses a static permittivity of 22 to 28 by axis.", "Each charge's spin was chosen in PBEsol, at a k-point that splits degenerate levels, so a higher one may be the true one. Only its likeliest places were calculated, so a lower one may have been missed. Only the nearest neighbours are listed, so longer bonds may be left out. HSE06 often makes so wide a gap too narrow, by a few tenths of an eV or, in the widest, by over 2 eV, so levels may lie further from one edge or both than is given, and one just inside the true gap may be missed. The edges' error also passes into the formation energies of charged states, and of those with a shallow or localised carrier.", "The remaining notes are on the crystal's structure and ground state.", "The gap in r²SCAN is typically 20 to 30% too narrow, by our tests."], "caution": "Some of these results are doubtful; see the notes after them.", "structure": {"cell": {"a": 5.95, "b": 8.251, "c": 5.735}, "sites": [["La", "4c", 0.0533, 0.25, 0.4845], ["In", "4a", 0, 0, 0], ["O", "4c", 0.4552, 0.25, 0.6129], ["O", "8d", 0.1983, 0.5597, 0.696]], "relaxed_in": "r²SCAN", "starting_structure": "a measured one from the Crystallography Open Database"}, "values": {"host_band_gap_eV": 4.3, "stable_charges": [3, 1], "further_charges_may_be_stable": true, "transition_levels": [{"charges": "+3/+1", "above_valence_band_eV": 3.1, "below_conduction_band_eV": 1.21}], "formation_energy_with_fermi_level_at_valence_band_top_eV": {"+3": -3.21, "+2": 0.18, "+1": 2.99}, "formation_energy_with_fermi_level_in_mid_gap_eV": 3.25, "growth_for_these_energies": {"favours_the_defect": "most", "chemical_potentials_from_elements_at_0_K_eV": {"In": 0.0}, "in_equilibrium_with": ["elemental In"]}, "opposite_growth": {"chemical_potentials_from_elements_at_0_K_eV": {"In": -3.13}, "in_equilibrium_with": ["O₂ gas at 1000 K and 1 bar", "solid La₂O₃ from the Materials Project"], "adds_to_formation_energy_eV": 3.13}, "capture_of_a_carrier": {"charge_before": 1, "captures": "hole", "zero_phonon_line_eV": 2.81, "relaxation_energy_eV": 1.05, "mean_phonon_energy_meV": 46, "huang_rhys_factor": null, "classical_barrier_to_nonradiative_capture_eV": 0.74, "emission_peak_if_radiative_eV": 1.76, "emission_width_at_300_K_eV": 0.61}}, "ground_state": {"method": "r²SCAN", "program": "our DFT code", "energy_above_hull_meV_per_atom": 0, "magnetic_order": "none"}, "notes_on_the_results": {"notes": ["Aligned by the mean electrostatic potential, HSE06's valence-band top lies 0.64 eV below r²SCAN's, and its conduction-band bottom 0.16 eV above r²SCAN's, whose gap is 3.51 eV with the supercell's settings. Unless it is said below, a deep level stays put while those edges move, so its depth changes by that edge's shift.", "The formation energies and levels are from single points in our DFT code with r²SCAN, at the same k-point, on the structures that VASP relaxed: the perfect cell's and the defect's at charges of +3, +2 and +1. The elements' energies are our DFT code's too, as the chemical potentials are. The structures, the spins, the orbitals that decide which states count, the band masses and the relaxation that follows a capture are VASP's. So are r²SCAN's own gap and band edges above, and the energy by which the perfect crystal traps a carrier, which therefore compares only roughly with the energies here.", "The level (+3/+1) takes more than one electron at once (negative U), and there the charge +2 lies 0.29 eV higher. It isn't known whether the defect can turn negative.", "At a charge of +3, it has 5 O at 2.00 to 2.26 Å. At a charge of +1, it has 5 O at 2.10 to 2.55 Å and 1 In at 2.55 Å, and one In atom has moved 0.9 Å away from it.", "At a charge of +1 the defect can capture a hole from the valence-band top, which frees 2.81 eV. The atoms then move, by 8.4 amu^½ Å in mass-weighted distance, and give 1.05 eV to phonons, so the emission peaks at 1.76 eV. Of that relaxation, 0.30 eV is the correction for the cell's size, mostly for the ions' polarisation beyond it. The motion and its forces are only those within the cell. By the forces that set off that motion, the phonons' mean energy is 46 meV, and so the Huang–Rhys factor is 23. That makes the band 0.52 eV wide at half its height in the cold, and 0.61 eV at 300 K. The two states' parabolas cross 0.74 eV up, which is the classical barrier to capture without light. Any error in HSE06's gap passes into these energies. This capture is at the level (+2/+1), 2.81 eV above the valence-band top and 1.50 eV below the conduction-band bottom. That isn't among the levels above, since the state at a charge of +2 misses being stable by 0.29 eV where it comes nearest. In that state, with one unpaired electron and 77% of the atoms' spin on two In and four O, it has 5 O at 2.05 to 2.39 Å, and one O atom has moved 0.7 Å away from it. Stiff modes rule the phonons' mean energy, and far softer ones the atoms' motion, so that Huang–Rhys factor can't be trusted. The hole is taken from its band's edge, though by this method it first traps itself in this crystal, by 0.24 eV, which would lower the zero-phonon line by as much. In our tests in GaN, this method's emission peaks were 0.15 to 0.9 eV too low.", "These further numbers aren't settled. With a calculated band mass of 0.47 free-electron masses, a hydrogen-like model would bind the electron at a charge of 0 by roughly 0.011 eV.", "No charge more negative than +1 was calculated. The defect may rearrange again to take more carriers, so which of those are stable isn't known.", "These numbers aren't settled, and are only for information. With the Fermi level at the valence-band top, the formation energy came out at 7.28 eV or less at a charge of 0. A bound isn't a run's energy, but that of the next charge with a weakly bound carrier added.", "O₂ is taken as no richer than at 1000 K and 1 bar, and all else is at 0 K. With the Fermi level less than 1.07 eV above the valence-band top its energy is below zero, so it would form until it had pushed the Fermi level back.", "The remaining notes are on the crystal's structure and ground state.", "Only estimates put some other structures of this formula higher, so one may still be lower. They rest partly on a stored DFT result in our DFT code's r²SCAN, and partly on structures that a learned potential relaxed, and DFT didn't."]}, "run_times": {"this_property": ["Our DFT code, r²SCAN single point, 5 runs: from 11 s (20 atoms, 36 k-points) to 51 s (81 atoms, 1 k-point, spin-polarised, charged cell) on 4 vCPUs (Intel Xeon), summing to 2.2 min.", "Our DFT code, HSE06 single point with band energies (20 atoms, 24 k-points, bands at 2 k-points): 52 s on 16 vCPUs (AMD EPYC).", "Our DFT code, r²SCAN single point with band energies (20 atoms, 64 k-points, bands at 4 k-points): 9 s on 4 vCPUs (AMD EPYC 9R45).", "Our DFT code, r²SCAN DFPT Γ-point phonons, permittivity and Born charges with their ground state (20 atoms, 36 k-points, further k-points of its own for the field's response): 1.9 min on 4 vCPUs (AMD EPYC 9R45).", "pydefect, finite-size charge corrections, 13 runs: 2 to 3 s each on 4 vCPUs (AMD EPYC), summing to 30 s.", "Its runs, timed or not, include those on the perfect crystal, and any on an element, but not those behind its hull of competing phases."]}}